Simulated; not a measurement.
{"formula": "BaBiSe2F", "space_group": "P4/nmm", "property": "point defect", "of": {"defect": "Se vacancy", "site": ["Se", "2c", 0.25, 0.25, 0.8023]}, "method": {"name": "DD-RSH-CAM supercell at one k-point, with the atoms held where r²SCAN+rVV10 left them after a search in PBEsol, and corrected for its size", "program": "VASP 6.6.1, with our DFT code for the band gap and the permittivities, and pydefect 0.10.1 for the correction", "known_error": "Seven anion vacancies' levels were 0.2 eV from measured ones on average."}, "notes": ["A shallow level's depth isn't the hybrid's own, since the model takes its mass and permittivity from the study in r²SCAN. In our tests on seven alkali halides, DD-RSH-CAM's gap was within 0.45 eV of the measured one in five, and 0.8 and 1.3 eV too wide in the two fluorides. So this gap may be too wide, and levels may lie nearer one edge or both than is given.", "The remaining notes are on the crystal's structure and ground state.", "The ground state's two gaps alone don't show whether spin–orbit coupling has inverted the bands.", "Without spin–orbit coupling, the gap in r²SCAN+rVV10 of a compound of Pb, Bi or Po can be far wider than the real one, as it is in PbTe and Bi₂Te₃.", "With spin–orbit coupling a gap in r²SCAN+rVV10 is usually too narrow, unless the bands are inverted, so it needn't be nearer the real one than the gap without."], "caution": "Some of these results are doubtful; see the notes after them.", "values": {"host_band_gap_eV": 0.99, "stable_charges": [2, 1, 0], "further_charges_may_be_stable": true, "transition_levels": [{"charges": "+2/+1", "above_valence_band_eV": 0.99, "below_conduction_band_eV": 0.0, "kind": "shallow donor"}, {"charges": "+1/0", "above_valence_band_eV": 0.99, "below_conduction_band_eV": 0.0, "kind": "shallow donor"}]}, "structure": {"origin_choice": 2, "cell": {"a": 4.263, "c": 14.737}, "sites": [["Ba", "2c", 0.25, 0.25, 0.1048], ["Bi", "2c", 0.25, 0.25, 0.6254], ["Se", "2c", 0.25, 0.25, 0.3952], ["Se", "2c", 0.25, 0.25, 0.8023], ["F", "2a", 0.75, 0.25, 0]], "relaxed_in": "r²SCAN+rVV10", "starting_structure": "a calculated one, made by putting other elements into a structure from the Materials Project or the Crystallography Open Database and relaxing it with the learned potential PET-OMat"}, "ground_state": {"method": "r²SCAN+rVV10", "program": "our DFT code", "energy_above_hull_meV_per_atom": 26, "magnetic_order": "none"}, "notes_on_the_results": {"notes": ["By its imaginary polar vibration the perfect crystal would distort at 0 K, and these numbers are for the undistorted form.", "Charges from +2 to 0 were calculated, in a supercell of 50 atoms whose images lie 9.5 Å apart. There, at one mean-value k-point, away from Γ, VASP relaxed five defect structures with PBEsol, and then, with r²SCAN+rVV10, the best at each charge that the defect held. A relaxation stops, often at its first step in the second functional, once it is predicted to gain under 4 meV more in the first or 8 meV in the second, and that gain is counted. One that runs out of steps may have up to 50 meV left. The size correction (after Kumagai and Oba) uses a static permittivity taken as 18 to over 200 by axis. In our DFT code's perturbation theory with r²SCAN a polar vibration is imaginary, at 78i cm⁻¹, so the crystal has no static permittivity of its own, and that vibration is taken as real and very soft. Of two sites it is on the one that is lowest at a charge of +2, by 1.39 eV in PBEsol. Its other charges were started only there, and on another site its levels may differ.", "VASP then ran DD-RSH-CAM on two of the defect's structures and on the perfect cell, with the atoms held. Those are the states that were stable in r²SCAN or might become so, and the hybrid hasn't tested any other charge. The valence-band top is the perfect cell's highest level, moved by r²SCAN's step from its k-point to the true top, and the gap of 1.0 eV is DD-RSH-CAM's by our DFT code. These values leave out spin–orbit coupling, which narrows the ground state's gap by 0.46 eV. DD-RSH-CAM's share of exact exchange falls from 100% at short range to 8% at long range, which is the inverse of the crystal's electronic permittivity, and is half way between at 0.4 Å.", "As the Fermi level rises through the gap, the defect's charge goes from +2 to +1, then 0. (+2/+1) is shallow: no deeper state of its electron was found, and a hydrogen-like model with a calculated band mass of 0.21 free-electron masses binds it by under 0.01 eV. (+1/0) is shallow: no deeper state of its electron was found, and a hydrogen-like model with a calculated band mass of 0.21 free-electron masses binds it by under 0.01 eV. No negative state was found to be stable in the gap.", "Counting from the valence-band top, the study from r²SCAN+rVV10's energies, in HSE06's gap of 1.0 eV, has (+2/+1) shallow, under 0.01 eV from the conduction-band bottom by a hydrogen-like model; (+1/0) shallow, under 0.01 eV from the conduction-band bottom by a hydrogen-like model.", "At a charge of +2, its nearest Bi (at first 2.61 Å away) moves about 0.55 Å outwards.", "In DD-RSH-CAM some of the charge is in a band at a charge of +1, so that state is left out.", "No run was made at a negative charge, since the search stops where PBEsol shows no level of the defect's own for more electrons, so such a state isn't ruled out.", "These further numbers aren't settled. A state at a charge of +1 isn't counted, since some of the charge is in a band. If it is counted, then by DD-RSH-CAM's own states, at +2 and +1, (+2/+1) lies 0.62 eV inside the conduction band. The energy of so spread an electron depends on the cell. At its one k-point, the perfect crystal's lowest empty level lies 0.55 eV above the conduction-band bottom, and the electron gains up to 0.13 eV by exchange with itself."]}, "run_times": {"this_property": ["Our DFT code, r²SCAN DFPT permittivity and Born charges with their ground state (10 atoms, 100 k-points, 588-point k-mesh for the density and further k-points of its own for the field's response): 60 s on 16 vCPUs (AMD EPYC).", "Our DFT code, RPA@r²SCAN dielectric matrix at one q-point with its ground state (10 atoms, 4 k-points, 1,117 empty bands, 150 eV screening cutoff): 58 s on 16 vCPUs (Intel Xeon).", "Our DFT code, DD-RSH-CAM single point (10 atoms, 98 k-points): 4.8 min on 16 vCPUs (Intel Xeon).", "Our DFT code, DD-RSH-CAM's screened stand-in single point with band energies (10 atoms, 98 k-points, bands at 1 k-point): 2.4 min on 16 vCPUs (Intel Xeon).", "Our DFT code, r²SCAN single point, 2 runs (10 atoms): 9 s (32 k-points) and 13 s (144 k-points) on 4 vCPUs (AMD EPYC).", "Our DFT code, r²SCAN single point with band energies (10 atoms, 100 k-points, bands at 78 k-points): 11 s on 16 vCPUs (AMD EPYC).", "Our DFT code, r²SCAN single point with band energies, 5 runs (10 atoms, 100 k-points): from 10 s (bands at 10 k-points) to 14 s (bands at 17 k-points) on 4 vCPUs (AMD EPYC), summing to 62 s.", "Our DFT code, HSE06 single point with band energies (10 atoms, 98 k-points, bands at 1 k-point): 2.1 min on 16 vCPUs (AMD EPYC).", "Our DFT code, r²SCAN single point with band energies (10 atoms, 98 k-points, bands at 4 k-points): 9 s on 4 vCPUs (Intel Xeon).", "Our DFT code, r²SCAN DFPT Γ-point phonons, permittivity and Born charges with their ground state (10 atoms, 100 k-points, 588-point k-mesh for the density and further k-points of its own for the field's response): 81 s on 16 vCPUs (AMD EPYC).", "pydefect, finite-size charge corrections, 7 runs: 2 to 3 s each on 4 vCPUs (AMD EPYC), summing to 20 s.", "Its runs, timed or not, include those on the perfect crystal, and the semilocal search for the defect's structures."]}}